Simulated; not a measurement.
{"formula": "Ba6As2PTe", "space_group": "P2_1/c", "property": "relaxed structure and formation energy", "method": {"name": "r²SCAN+rVV10", "program": "dft", "known_error": "On compounds with a large volume per atom in our tests, it missed measured formation enthalpies by 0.06 eV per atom and volumes by 1.7% on average. Its competing phases and elements may have used any of our builds. Put on one zero, their energies agreed within 0.13 meV per atom in nine of ten, but about one magnetic run in fifty ended in another state."}, "notes": ["A learned potential took the relaxation's first steps, and DFT finished it. No distortion of lower symmetry was looked for, except any that an order of spins or orbitals brings, so the crystal may be unstable against one.", "The values with spin–orbit coupling rest on a further run, with no atom moved and the spins started along c. All the others leave it out.", "The hull is built from a list of measured and predicted phases of these elements, in the same method. Most of those were relaxed by a learned potential and then loosely by DFT, which in a few left the potential's cell as it was.", "The states at the Fermi level are averaged over about 0.1 eV.", "A label such as Ba1 counts that element's sites, in the structure's order.", "Our list of phases has no other structure of this formula, so none was compared."], "caution": "Some of these results are doubtful; see the notes after them.", "values": {"formation_energy_eV_per_atom": -1.31, "energy_above_hull_meV_per_atom": 125, "cohesive_energy_eV_per_atom": 3.86, "band_gap_eV": 0.0, "states_at_fermi_level_per_eV_per_atom": 0.31, "unenhanced_sommerfeld_coefficient_mJ_per_K2_per_mol_of_atoms": 0.73, "density_g_per_cm3": 4.51, "volume_Å3_per_atom": 41.73, "magnetic_order": "ferromagnetic", "kind_of_order_is_decided_in_this_method": false, "net_moment_μB_per_formula_unit": 0.95, "formation_energy_with_spin_orbit_eV_per_atom": -1.311, "band_gap_with_spin_orbit_eV": 0.0, "states_at_fermi_level_with_spin_orbit_per_eV_per_atom": 0.32, "dimensions_of_bonding": 3, "is_polar": false, "nearest_neighbours_Å": {"Ba–P": 3.07, "Ba–As": 3.32, "Ba–Te": 3.33}, "neighbours": {"Ba1": "1 P at 3.14 Å, 1 Te at 3.33 Å and 2 As at 3.37 and 3.53 Å [BaPTeAs₂, with angles of 86 to 136°]", "Ba2": "1 P at 3.07 Å, 2 As at 3.32 and 3.42 Å and 1 Te at 3.41 Å [BaPAs₂Te, with angles of 88 to 132°]", "Ba3": "1 P at 3.20 Å, 2 As at 3.36 and 3.41 Å and 1 Te at 3.45 Å [BaPAs₂Te, with angles of 87 to 146°]", "As": "6 Ba at 3.32 to 3.53 Å", "P": "6 Ba (2 at 3.07, 2 at 3.14 and 2 at 3.20 Å)", "Te": "6 Ba (2 at 3.33, 2 at 3.41 and 2 at 3.45 Å)"}, "shortest_distances_of_other_pairs_Å": {"Ba–Ba": 3.91}, "lowest_mixture_of_other_formulas": [{"formula": "Ba5As3", "space_group": "P6_3/mcm", "share_of_atoms": 0.533, "formation_energy_eV_per_atom": -1.288, "structure_is_from": "the Materials Project"}, {"formula": "Ba4P2Te", "space_group": "I-42d", "share_of_atoms": 0.35, "formation_energy_eV_per_atom": -1.534, "structure_is_from": "our own calculations"}, {"formula": "BaTe", "space_group": "Fm-3m", "share_of_atoms": 0.1, "formation_energy_eV_per_atom": -2.114, "structure_is_from": "the Materials Project"}, {"formula": "Ba", "share_of_atoms": 0.017}], "energy_above_that_mixture_meV_per_atom": 125}, "structure": {"cell": {"a": 7.944, "b": 8.794, "c": 14.255, "beta": 123.06}, "sites": [["Ba", "4e", 0.0814, 0.1955, 0.4166], ["Ba", "4e", 0.2185, 0.676, 0.4104], ["Ba", "4e", 0.4019, 0.0703, 0.2368], ["As", "4e", 0.1963, 0.0998, 0.7451], ["P", "2a", 0, 0, 0], ["Te", "2d", 0.5, 0, 0.5]], "relaxed_in": "r²SCAN+rVV10", "before_relaxation": {"source": "a calculated one from the Alexandria database", "space_group": "P2_1/c", "cell": {"a": 7.996, "b": 8.831, "c": 14.527, "beta": 122.29}, "sites": [["Ba", "4e", 0.0826, 0.1971, 0.4154], ["Ba", "4e", 0.215, 0.6777, 0.409], ["Ba", "4e", 0.3982, 0.0672, 0.2361], ["As", "4e", 0.1951, 0.0989, 0.745], ["P", "2a", 0, 0, 0], ["Te", "2d", 0.5, 0, 0.5]]}}, "notes_on_the_results": {"notes": ["Through their 2 As, 1 P and 1 Te, Ba1 and Ba2 each share edges with 4 Ba, and corners with 12 Ba (Ba–P/As/Te–Ba 87 to 180°). Through its 2 As, 1 P and 1 Te, Ba3 shares edges with 2 Ba, and corners with 16 Ba (Ba–P/As/Te–Ba 86 to 180°).", "The formation energy is relative to bcc Ba, grey As, black P (measured enthalpies usually start from red P or else from white P, which lies higher) and trigonal Te.", "The magnetic order is undecided, since a rougher run with opposed spins, which are slight within the atomic spheres, ended near or below parallel spins and wasn't followed up. DFT often gives a metal weak moments that the real one lacks, so this one's may not be real."]}, "run_times": {"relaxation_and_ground_state": ["The learned potential PET-MAD, first guess at the structure, which DFT may not use (20 atoms): 11 s on 4 vCPUs (AMD EPYC).", "r²SCAN+rVV10 single point, 10 runs: from 16 s (20 atoms, 12 k-points, spin-polarised) to 3.0 min (20 atoms, 60 k-points, spin-polarised, light settings) on 16 vCPUs (Intel Xeon), summing to 9.5 min.", "r²SCAN+rVV10 relaxation, 5 runs (20 atoms): from 38 s (120 k-points, 2 steps) to 2.3 min (60 k-points, spin-polarised, 8 steps) on 16 vCPUs (Intel Xeon), summing to 7.0 min.", "r²SCAN+rVV10 single point with band energies, 2 runs (20 atoms, 120 k-points, spin-polarised): 74 s (bands at 100 k-points) and 80 s (bands at 10 k-points) on 16 vCPUs.", "r²SCAN+rVV10 single point with density of states (20 atoms, 24 k-points, 192-point k-mesh for the density of states, spin-polarised): 2.2 min on 16 vCPUs (Intel Xeon).", "r²SCAN+rVV10+SOC single point with density of states (20 atoms, 24 k-points, 192-point k-mesh for the density of states): 1.8 min on 16 vCPUs (AMD EPYC).", "Together these used 6.2 vCPU-hours."]}}